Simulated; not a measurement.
{"material": "amorphous Fe₆₇B₂₅Hf₈", "nominal_atomic_percent": {"B": 25.0, "Fe": 67.0, "Hf": 8.0}, "how_its_cells_were_made": "The learned potential PET-OMat-S 1.0 cooled 4 melts of about 100 atoms (starting temperature 2600 to 4200 K) at 71 to 120 K/ps, with its pressure corrected to DFT's, to 45% of their starting temperature, and then to 300 K in a few ps. VASP, in r²SCAN at one k-point, with collinear spin from a ferromagnetic start, then relaxed each glass's atoms and volume at 0 K. So fast a quench leaves more disorder than a real glass has, and the composition may really crystallise or unmix.", "cell": "Number 4 of 4. One cell's values scatter about the glass's.", "atoms_in_the_cell": {"B": 26, "Fe": 69, "Hf": 8}, "structure": {"method": "A learned potential's quench, relaxed in r²SCAN by VASP.", "cubic_cell_side_angstrom": 10.379, "positions_angstrom": {"B": [[7.76, 1.19, 1.53], [2.25, 0.43, 0.29], [7.78, 0.83, 9.44], [2.51, 4.4, 4.21], [9.85, 4.28, 7.57], [6.94, 8.86, 6.0], [3.95, 9.79, 3.75], [5.8, 5.42, 0.56], [4.88, 1.75, 8.85], [10.02, 6.08, 7.32], [0.05, 10.38, 7.95], [6.32, 7.43, 3.0], [1.14, 2.06, 4.61], [6.26, 2.73, 4.66], [2.23, 3.82, 9.82], [7.18, 8.1, 9.31], [1.3, 6.58, 6.62], [7.13, 8.83, 2.5], [9.58, 9.24, 0.55], [4.01, 8.95, 7.66], [2.2, 6.67, 2.01], [2.86, 1.51, 7.46], [1.22, 7.54, 9.6], [4.72, 2.01, 2.1], [4.73, 6.4, 8.13], [0.86, 1.67, 2.94]], "Fe": [[2.65, 8.49, 2.85], [5.57, 8.89, 4.4], [6.61, 2.88, 2.35], [7.99, 4.3, 8.68], [9.83, 2.79, 5.72], [1.79, 5.97, 0.17], [1.3, 3.23, 7.61], [5.0, 8.1, 9.5], [8.53, 7.19, 2.51], [0.49, 7.85, 1.42], [1.59, 6.26, 3.96], [2.14, 0.27, 4.17], [2.12, 9.84, 7.68], [0.38, 8.0, 7.77], [2.71, 8.51, 0.43], [7.86, 2.63, 0.08], [9.57, 0.92, 0.1], [5.01, 2.44, 6.57], [8.82, 9.51, 8.84], [5.01, 8.83, 1.81], [7.9, 4.9, 0.95], [9.44, 2.4, 2.08], [1.4, 1.46, 9.1], [0.9, 10.34, 1.79], [3.62, 2.28, 0.21], [4.5, 3.7, 3.97], [8.26, 5.27, 6.5], [3.89, 0.16, 6.17], [0.99, 1.12, 6.47], [8.86, 10.04, 2.32], [8.19, 9.28, 4.44], [4.68, 1.3, 4.14], [6.82, 2.14, 8.22], [5.79, 1.08, 0.27], [3.77, 10.33, 9.35], [5.83, 4.63, 7.52], [2.8, 2.61, 5.57], [4.66, 4.05, 1.59], [8.63, 0.39, 6.54], [5.77, 3.62, 9.83], [6.33, 5.45, 2.66], [0.73, 4.78, 5.81], [6.11, 4.81, 5.22], [7.58, 2.96, 6.23], [0.01, 5.58, 2.06], [8.13, 7.69, 7.29], [0.8, 9.47, 9.73], [4.18, 6.65, 1.05], [7.05, 6.96, 4.9], [0.36, 8.77, 3.58], [2.85, 7.38, 8.29], [0.61, 3.69, 3.52], [6.24, 0.33, 2.66], [6.51, 6.14, 9.19], [10.04, 0.68, 4.23], [6.72, 7.28, 0.91], [3.54, 0.35, 1.88], [7.39, 9.55, 0.45], [0.08, 9.4, 5.93], [9.35, 2.03, 8.2], [1.33, 5.43, 8.39], [7.96, 1.63, 3.94], [5.23, 7.59, 6.55], [6.49, 0.65, 5.5], [2.37, 4.54, 1.89], [3.93, 5.22, 9.56], [3.55, 3.24, 8.32], [2.77, 2.46, 3.02], [1.41, 2.3, 1.08]], "Hf": [[2.6, 8.3, 5.54], [4.19, 6.36, 3.69], [6.19, 10.01, 8.0], [9.75, 6.99, 5.04], [8.44, 4.42, 3.85], [9.26, 6.9, 9.86], [3.38, 5.2, 6.44], [10.22, 3.83, 10.12]]}}, "density": {"method": "The volume that VASP's r²SCAN gave after the learned potential's quench.", "known_error": "Against 31 measured amorphous metals it was 3% high on average, and its root-mean-square error in a change was 9%.", "g_per_cm3": 8.26}}